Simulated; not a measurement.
{"formula": "Ba4Y2Cu6O13", "space_group": "Pmmm", "property": "magnetic moments under pressure", "method": {"name": "r²SCAN, from cells of slightly less and more volume with the shape and atoms relaxed, at 0 K", "program": "dft", "known_error": "In our tests of r²SCAN on three strongly magnetic metals, the net moment's fall with pressure was within 12% of the measured one in two of them, but three times too small in YFe₂, and in 29 crystals whose d ln m/d ln V was 1 or more, another meta-GGA found no magnetic order in half, and typically differed by a factor of two in the rest."}, "notes": ["The remaining notes are on the crystal's structure and ground state.", "r²SCAN binds monovalent Cu in oxides too weakly against divalent Cu and the metal, by about 0.1 eV for each Cu atom in our test against measurement. So it makes Cu₂O unstable against CuO and Cu, though the real one is stable.", "Without a U, r²SCAN can turn an insulating oxide or halide with moments into a metal.", "r²SCAN can give a metal moments that are too large, or that the real one lacks, and can choose the wrong order."], "caution": "The crystal's structure or ground state is in some doubt; see the notes after the results.", "structure": {"cell": {"a": 3.867, "b": 7.659, "c": 11.747}, "sites": [["Ba", "4u", 0, 0.2436, 0.3119], ["Y", "2m", 0, 0.251, 0], ["Cu", "1d", 0.5, 0, 0.5], ["Cu", "1h", 0.5, 0.5, 0.5], ["Cu", "2s", 0.5, 0, 0.1399], ["Cu", "2t", 0.5, 0.5, 0.1404], ["O", "1c", 0, 0, 0.5], ["O", "2q", 0, 0, 0.122], ["O", "2r", 0, 0.5, 0.1218], ["O", "2s", 0.5, 0, 0.3413], ["O", "2t", 0.5, 0.5, 0.3491], ["O", "4v", 0.5, 0.2501, 0.1215]], "relaxed_in": "r²SCAN", "starting_structure": "a calculated one from the Materials Project"}, "values": {"log_moment_slope_with_log_volume": 2.39, "hydrostatic_bulk_modulus_GPa": 101}, "ground_state": {"method": "r²SCAN", "program": "dft", "energy_above_hull_meV_per_atom": 4, "magnetic_order": "antiferromagnetic"}, "notes_on_the_results": {"notes": ["With 2% less and more volume (steps of 0.02 in ln V), and the shape and atoms relaxed, in the same magnetic order, the pressure changes by +2.17 and −1.87 GPa, which is a bulk modulus of 101 GPa. Each 1% of volume changes a by 0.18%, b by 0.21% and c by 0.61%.", "The integral of the spin density's size, which is 0.11 μB per atom, changes by −3.97% when squeezed and by +5.59% when stretched, so d ln m/d ln V is 2.39.", "The remaining notes are on the crystal's structure and ground state.", "Learned potentials relaxed some other structures of this formula and put them higher, and DFT didn't calculate them, so one may still be lower."]}, "run_times": {"this_property": ["r²SCAN relaxation in a fixed cell, 6 runs (50 atoms, 150 k-points, spin-polarised): from 4.2 min (3 steps) to 14 min (5 steps) on 16 vCPUs (AMD EPYC), summing to 48 min."]}}